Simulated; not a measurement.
{"formula": "FeMoSbO6", "space_group": "P4_2nm", "property": "relaxed structure and formation energy", "method": {"name": "r²SCAN+U (U = 2.5 eV on Fe and 2.7 eV on Mo)", "program": "dft", "known_error": "On oxides and halides with a U in our tests, it missed measured formation enthalpies by 0.03 eV per atom and volumes by 1% on average. Its competing phases and elements may have used any of our builds. Put on one zero, their energies agreed within 0.13 meV per atom in nine of ten, but about one magnetic run in fifty ended in another state."}, "notes": ["A learned potential took the relaxation's first steps, and DFT finished it. No distortion of lower symmetry was looked for, except any that an order of spins or orbitals brings, so the crystal may be unstable against one.", "The values with spin–orbit coupling rest on a further run, with no atom moved and the spins started along c. All the others leave it out.", "The hull is built from a list of measured and predicted phases of these elements, in the same method. Most of those were relaxed by a learned potential and then loosely by DFT, which in a few left the potential's cell as it was.", "The energies of the metals with a U, and of O₂, F₂ and Cl₂, each have a shift that is fitted to measured formation enthalpies.", "A label such as O1 counts that element's sites, in the structure's order.", "The formation energy is relative to Fe's fitted energy, Mo's fitted energy, rhombohedral Sb and O₂'s fitted energy.", "Our list of phases has no other structure of this formula, so none was compared.", "Its gap is called direct or indirect in the zone of the magnetic cell, which is twice as large as the crystal's primitive cell and folds its bands.", "The gap in r²SCAN+U may be too narrow, but a U on Mo or W can also open a gap in a crystal that is really a metal.", "r²SCAN+U can choose the wrong magnetic order, or give one to a crystal that really has none."], "caution": "Some of these results are doubtful; see the notes after them.", "structure": {"cell": {"a": 4.633, "c": 9.487}, "sites": [["Fe", "2a", 0, 0, 0], ["Mo", "2a", 0, 0, 0.3345], ["Sb", "2a", 0, 0, 0.6648], ["O", "4c", 0.1896, 0.1896, 0.4976], ["O", "4c", 0.2015, 0.2015, 0.1728], ["O", "4c", 0.2082, 0.2082, 0.821]], "relaxed_in": "r²SCAN+U (U = 2.5 eV on Fe and 2.7 eV on Mo)", "before_relaxation": {"source": "a calculated one from the Alexandria database", "space_group": "P4_2nm", "cell": {"a": 4.72, "c": 9.552}, "sites": [["Fe", "2a", 0, 0, 0], ["Mo", "2a", 0, 0, 0.3329], ["Sb", "2a", 0, 0, 0.665], ["O", "4c", 0.189, 0.189, 0.4971], ["O", "4c", 0.2018, 0.2018, 0.1722], ["O", "4c", 0.2061, 0.2061, 0.8223]]}}, "values": {"formation_energy_eV_per_atom": -1.779, "energy_above_hull_meV_per_atom": 34, "band_gap_eV": 0.86, "gap_is_direct": true, "least_direct_gap_eV": 0.86, "density_g_per_cm3": 6.03, "volume_Å3_per_atom": 11.31, "magnetic_order": "antiferromagnetic", "kind_of_order_is_decided_in_this_method": true, "net_moment_μB_per_formula_unit": 0.0, "formation_energy_with_spin_orbit_eV_per_atom": -1.774, "band_gap_with_spin_orbit_eV": 0.84, "dimensions_of_bonding": 3, "is_polar": true, "nearest_neighbours_Å": {"Mo–O": 1.92, "Sb–O": 1.96, "Fe–O": 2.03}, "neighbours": {"Fe": "6 O (2 at 2.03, 2 at 2.10 and 2 at 2.18 Å) [FeO₆ octahedron, angles 78 to 102°]", "Mo": "6 O (2 at 1.92, 2 at 1.98 and 2 at 2.02 Å) [MoO₆ octahedron, angles 78 to 101°]", "Sb": "6 O (2 at 1.96 and 4 at 2.01 Å) [SbO₆ octahedron, angles 76 to 99°]", "O1": "1 Mo at 1.98 Å, 1 Sb at 2.01 Å and 1 Fe at 2.03 Å", "O2": "1 Sb at 1.96 Å, 1 Mo at 2.02 Å and 1 Fe at 2.10 Å", "O3": "1 Mo at 1.92 Å, 1 Sb at 2.01 Å and 1 Fe at 2.18 Å"}, "shortest_distances_of_other_pairs_Å": {"Mo–Sb": 3.13, "Fe–Mo": 3.17, "Fe–Sb": 3.18}, "lowest_mixture_of_other_formulas": [{"formula": "FeSbO4", "space_group": "I4_1md", "share_of_atoms": 0.667, "formation_energy_eV_per_atom": -1.694, "structure_is_from": "the Materials Project"}, {"formula": "MoO2", "space_group": "P4_2/mnm", "share_of_atoms": 0.333, "formation_energy_eV_per_atom": -2.052, "structure_is_from": "the Materials Project"}], "energy_above_that_mixture_meV_per_atom": 34}, "notes_on_the_results": {"notes": ["Through its 6 O, Fe shares edges with 1 Mo and 1 Sb, and corners with 4 Mo and 4 Sb. Through its 6 O, Mo shares edges with 1 Fe and 1 Sb, and corners with 4 Fe and 4 Sb. Through its 6 O, Sb shares edges with 1 Fe and 1 Mo, and corners with 4 Fe and 4 Mo.", "Occupations of the d shells' natural orbitals, out of 1 for each spin, with U = 2.5 eV on Fe and 2.7 eV on Mo: Fe, majority 1.00 × 2, 0.99, 0.98 × 2 and minority 0.97, 0.14, 0.08, 0.04, 0.03; Mo, majority 0.96, 0.40, 0.37 × 2, 0.35 and minority 0.37, 0.36, 0.28 × 2, 0.16.", "The electrons with a U may settle in several states, and this is the lowest that a search found in this cell."]}, "run_times": {"relaxation_and_ground_state": ["The learned potential PET-OMat, first guess at the structure, which DFT may not use (18 atoms): 10 s on 4 vCPUs (AMD EPYC).", "r²SCAN+U single point, 14 runs: from 15 s (18 atoms, 100 k-points, light settings) to 33 s (18 atoms, 100 k-points, spin-polarised, light settings) on 4 vCPUs (AMD EPYC), summing to 5.7 min.", "r²SCAN+U single point, 13 runs (spin-polarised): from 14 s (36 atoms, 75 k-points, light settings) to 35 s (36 atoms, 64 k-points, light settings) on 16 vCPUs (AMD EPYC), summing to 4.6 min.", "r²SCAN+U search for the lowest filling of the orbitals, 2 runs (spin-polarised, light settings): 29 s (36 atoms, 9 k-points) and 95 s (18 atoms, 16 k-points) on 4 vCPUs (AMD EPYC).", "r²SCAN+U relaxation, 4 runs (spin-polarised): from 20 s (18 atoms, 100 k-points, 7 steps) to 32 s (18 atoms, 100 k-points, 6 steps) on 16 vCPUs (AMD EPYC), summing to 1.7 min.", "r²SCAN+U single point with band energies, 3 runs (36 atoms, spin-polarised): from 20 s (32 k-points, bands at 12 k-points) to 57 s (100 k-points, bands at 36 k-points) on 16 vCPUs (AMD EPYC), summing to 2.0 min.", "r²SCAN+U+SOC single point with band energies (36 atoms, 32 k-points, bands at 12 k-points): 54 s on 16 vCPUs (AMD EPYC).", "Together these used 3.0 vCPU-hours."]}}